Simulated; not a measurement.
{"formula": "La3MgPt2AuIn2", "space_group": "Amm2", "property": "plasma frequency and Fermi velocity", "method": {"name": "r²SCAN", "program": "The DFT code and BoltzTraP2 26.3.1", "known_error": "In our tests on 28 metals, its plasma frequencies missed the measured ones by 13% in the median and were mostly too high, most of all in the magnets Fe and FeSn, at 1.7 and 2.6 times the measured."}, "notes": ["BoltzTraP2 interpolated the bands from 1116 irreducible k-points. The sums over the Fermi surface are at 300 K, without spin–orbit coupling. The plasma frequency is Drude's, unscreened. All electrons are taken to have one mean free path λ, which isn't calculated. Correlations that make electrons heavier are left out."], "structure": {"cell": {"a": 4.179, "b": 13.49, "c": 7.759}, "sites": [["La", "2a", 0, 0, 0], ["La", "4d", 0, 0.211, 0.3762], ["Mg", "2b", 0.5, 0, 0.3372], ["Pt", "4e", 0.5, 0.1645, 0.0886], ["Au", "2a", 0, 0, 0.5656], ["In", "4e", 0.5, 0.1224, 0.708]], "relaxed_in": "r²SCAN", "starting_structure": "a calculated one from the Open Quantum Materials Database"}, "values": {"plasma_frequency_eV": 3.07, "rms_fermi_velocity_1e5_m_per_s": 3.42, "resistivity_times_mean_free_path_1e-16_ohm_m2": 19.8, "lowest_plasma_frequency_eV": 2.37, "highest_plasma_frequency_eV": 4.04, "resistivity_times_mean_free_path_along_best_axis_1e-16_ohm_m2": 11.9, "resistivity_times_mean_free_path_along_worst_axis_1e-16_ohm_m2": 30.5}, "ground_state": {"method": "r²SCAN", "program": "dft", "energy_above_hull_meV_per_atom": 0, "magnetic_order": "none"}, "notes_on_the_results": {"notes": ["The plasma frequency is 4.04 eV along a, 2.53 along b and 2.37 along c, with a root mean square of 3.07. On their own k-mesh, these sums have 0.75 states per eV and atom at the Fermi level.", "The resistivity times λ is 11.9 × 10⁻¹⁶ Ω m² along a, 28.9 along b and 30.5 along c, with a harmonic mean of 19.8."]}, "run_times": {"this_property": ["r²SCAN single point with band energies (9 atoms, 210 k-points, bands at 70 k-points): 39 s on 4 vCPUs (AMD EPYC).", "r²SCAN single point with band energies, 6 runs (9 atoms, 210 k-points): from 22 s (bands at 175 k-points) to 61 s (bands at 1,116 k-points) on 16 vCPUs (AMD EPYC), summing to 3.8 min.", "BoltzTraP2, band interpolation and Boltzmann transport, 4 runs (9 atoms, 6 bands): from 4 s (70 irreducible k-points) to 8 s (1,116 irreducible k-points) on 4 vCPUs (Intel Xeon), summing to 20 s.", "Together these used 64 vCPU-minutes."]}}